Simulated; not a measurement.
{"formula": "Sr0.35Ca0.65WO4", "space_group": "I4_1/a", "property": "random alloy", "of": {"alloy": "Sr1-xCaxWO4", "x": 0.65}, "method": {"name": "r²SCAN on a special quasirandom cell of 120 atoms, at 0 K and without the entropy of mixing; the gap is HSE06's without spin–orbit coupling, self-consistent on one k-point, plus what a dense mesh adds in the end members, and with degenerate band edges averaged", "program": "The DFT code, and icet 4.0 for the arrangement", "known_error": "In our tests on 35 oxides of early transition metals to which it gave over 4 eV, HSE06's gap was always wider than the measured one, mostly an edge of absorption, by 1.0 eV on average; in 15 alloys, mostly of tetrahedral semiconductors, its bowing was 0.2 eV off on average."}, "notes": ["A point with no name holds a band edge of an end member, and in the alloy may lie on a valley's slope.", "The gap with spin–orbit coupling is HSE06's, less the 0.04 eV that the coupling takes from the end members' gaps in r²SCAN, in proportion.", "In our tests two codes' mixing energies differed by up to 1.3 meV per atom, which here would be 0.03 eV in the interaction parameter.", "The distances are means over each shared site's 8 nearest atoms.", "The formation energy is relative to fcc Ca, fcc Sr (ferromagnetic in r²SCAN, unlike the real metal; the moments lower that metal by about 8 meV per Sr atom), bcc W and O₂ molecules.", "Coordinates of k are in the reciprocal axes of the conventional cell."], "values": {"band_gap_eV": 5.82, "band_gap_with_spin_orbit_eV": 5.78, "gap_type": "direct", "valence_top_at": "Γ", "conduction_bottom_at": "Γ", "gaps_to_the_conduction_edge_at_other_points_eV": {"near k = (0.36, 0.54, 0)": 6.04}, "bowing_at_this_x_eV": 0.07, "end_members_gaps_in_this_structure_eV": {"SrWO4": 6.07, "CaWO4": 5.71}, "mixing_energy_meV_per_atom": 5.5, "interaction_parameter_eV_per_shared_site": 0.146, "formation_energy_eV_per_atom": -2.875, "density_g_per_cm3": 6.21, "volume_Å3_per_atom": 13.57, "volume_above_vegards_law_percent": 0.1, "mean_nearest_neighbour_distances_Å": {"Sr–O": 2.56, "Ca–O": 2.48}}, "structure": {"origin_choice": 2, "cell": {"a": 5.31, "c": 11.554}, "sites": [[{"Sr": 0.35, "Ca": 0.65}, "4a", 0, 0.25, 0.125], ["W", "4b", 0, 0.25, 0.625], ["O", "16f", 0.149, 0.0111, 0.7097]], "relaxed_in": "r²SCAN", "starting_structure": "one between the relaxed SrWO4 and CaWO4, both begun in the structure of SrWO4, which is a calculated one from the Materials Project"}, "ground_state": {"method": "r²SCAN", "program": "dft", "energy_above_hull_meV_per_atom": 6}, "notes_on_the_results": {"notes": ["The structure is the supercell's average, in SrWO4's symmetry, and the atoms lie up to 0.13 Å from its sites. A learned potential took the relaxation's first steps, and DFT finished it."]}, "run_times": {"this_property": ["r²SCAN single point, 4 runs (12 atoms): from 3 s (32 k-points) to 10 s (80 k-points) on 4 vCPUs (AMD EPYC), summing to 24 s.", "r²SCAN relaxation (12 atoms, 75 k-points, 5 steps): 6 s on 4 vCPUs (AMD EPYC).", "r²SCAN single point with band energies, 3 runs (12 atoms): from 6 s (75 k-points, bands at 3 k-points) to 12 s (75 k-points, bands at 49 k-points) on 4 vCPUs (AMD EPYC), summing to 24 s.", "r²SCAN+SOC single point with band energies, 2 runs (12 atoms): 7 s (32 k-points, bands at 6 k-points) and 12 s (10 k-points, bands at 2 k-points) on 4 vCPUs (AMD EPYC).", "The learned potential PET-MAD, first guess at the structure, which DFT may not use (12 atoms): 14 s on 4 vCPUs (AMD EPYC).", "r²SCAN single point, 3 runs (12 atoms): from 11 s (80 k-points) to 13 s (245 k-points) on 4 vCPUs (Intel Xeon), summing to 36 s.", "r²SCAN relaxation (12 atoms, 75 k-points, 5 steps): 15 s on 4 vCPUs (Intel Xeon).", "r²SCAN relaxation (120 atoms, 2×2×2 k-mesh, 4 steps): 1.8 min on 16 vCPUs (Intel Xeon).", "r²SCAN single point with band energies, 3 runs (12 atoms): from 6 s (10 k-points, bands at 2 k-points) to 16 s (75 k-points, bands at 80 k-points) on 4 vCPUs (Intel Xeon), summing to 29 s.", "r²SCAN single point with band energies (120 atoms, 1 k-point, bands at 5 k-points): 35 s on 16 vCPUs (AMD EPYC).", "The learned potential PET-MAD, relaxations of the shaken end members, with the choice of their supercell (120 atoms): 68 s on 4 vCPUs (AMD EPYC).", "HSE06 single point with band energies, 2 runs (12 atoms, bands at 2 k-points): 13 s (32 k-points) and 23 s (10 k-points) on 16 vCPUs (AMD EPYC).", "HSE06 single point with band energies, 2 runs (12 atoms, bands at 2 k-points): 12 s (32 k-points) and 16 s (10 k-points) on 16 vCPUs.", "icet and the learned potential PET-MAD, search for a special quasirandom structure, and its relaxation to start DFT from (120 atoms): 43 s on 4 vCPUs (AMD EPYC).", "r²SCAN+SOC single point with band energies (12 atoms, 10 k-points, bands at 2 k-points): 12 s on 4 vCPUs (Intel Xeon).", "HSE06 single point with unfolded bands (120 atoms, 1 k-point, bands at 2 k-points): 78 min on 16 vCPUs (Intel Xeon).", "Together these used 22 vCPU-hours.", "Of these, the runs added for a random alloy's supercell (methods run: r²SCAN, a learned potential, HSE06, r²SCAN+SOC) used 22 vCPU-hours.", "A calculation may also rest on runs that weren't added for it.", "Its runs, timed or not, include those on its pure end members."]}}